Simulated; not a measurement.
{"formula": "RhTiF6", "space_group": "P-1", "property": "infrared spectrum", "method": {"name": "r²SCAN+U (U = 1.4 eV on Ti), from the harmonic vibrations at Γ and the Born charges, with those charges from Berry phases, and with the electronic permittivity in HSE06", "program": "dft", "known_error": "In our tests of r²SCAN on 200 measured infrared and Raman lines of 41 crystals, half of the frequencies were within 1.6% and nine in ten within 7%, soft ones worst, but no intensity was compared with a measurement; none of those tests was on a magnet."}, "notes": ["In our tests HSE06's electronic permittivity was 5% below the measured one in MnO, and 7 to 25% below PBEsol+U's in four oxides.", "By symmetry, the optical modes are 9Ag, seen in Raman spectra alone; and 12Au, seen in infrared spectra alone.", "Only a few kinds of bond are examined in naming a mode's motion, so it may also stretch others.", "The lines are at their harmonic, transverse frequencies. Stability away from Γ wasn't calculated. Intensities are areas, averaged over directions and for a mole of the formula as it's written. A relative one has the largest as 100, and is null where symmetry forbids the line. Only the main shares of the kinetic energy are given.", "The remaining notes are on the crystal's structure and ground state.", "r²SCAN+U can choose the wrong magnetic order, or give one to a crystal that really has none."], "caution": "Some of these results are doubtful; see the notes after them.", "structure": {"cell": {"a": 5.018, "b": 5.139, "c": 5.425, "alpha": 63.25, "beta": 89.66, "gamma": 61.3}, "sites": [["Rh", "1a", 0, 0, 0], ["Ti", "1f", 0.5, 0, 0.5], ["F", "2i", 0.1335, 0.134, 0.254], ["F", "2i", 0.2525, 0.1405, 0.7342], ["F", "2i", 0.4251, 0.437, 0.28]], "relaxed_in": "r²SCAN+U (U = 1.4 eV on Ti)", "starting_structure": "a calculated one from the Alexandria database"}, "values": {"infrared_active_lines": 12, "strongest_line_cm-1": 503, "its_intensity_km_per_mol": 1349, "total_intensity_km_per_mol": 4410, "highest_polar_longitudinal_frequency_cm-1": 737, "lines": [{"frequency_cm-1": 106, "symmetry": "Ag", "relative_intensity": null, "raman_active": true, "kinetic_energy": "F 100%"}, {"frequency_cm-1": 130, "symmetry": "Au", "relative_intensity": 3, "raman_active": false, "kinetic_energy": "F 89%"}, {"frequency_cm-1": 137, "symmetry": "Ag", "relative_intensity": null, "raman_active": true, "kinetic_energy": "F 100%"}, {"frequency_cm-1": 178, "symmetry": "Au", "relative_intensity": 3, "raman_active": false, "kinetic_energy": "F 79%"}, {"frequency_cm-1": 199, "symmetry": "Au", "relative_intensity": 2, "raman_active": false, "kinetic_energy": "F 67%, Rh 26%"}, {"frequency_cm-1": 201, "symmetry": "Ag", "relative_intensity": null, "raman_active": true, "kinetic_energy": "F 100%"}, {"frequency_cm-1": 203, "symmetry": "Au", "relative_intensity": 5, "raman_active": false, "kinetic_energy": "F 49%, Rh 46%"}, {"frequency_cm-1": 225, "symmetry": "Au", "relative_intensity": 3, "raman_active": false, "kinetic_energy": "F 61%, Ti 20%, Rh 18%"}, {"frequency_cm-1": 247, "symmetry": "Au", "relative_intensity": 11, "raman_active": false, "kinetic_energy": "F 74%, Ti 20%"}, {"frequency_cm-1": 271, "symmetry": "Ag", "relative_intensity": null, "raman_active": true, "kinetic_energy": "F 100%"}, {"frequency_cm-1": 279, "symmetry": "Au", "relative_intensity": 7, "raman_active": false, "kinetic_energy": "F 66%, Ti 32%"}, {"frequency_cm-1": 287, "symmetry": "Ag", "relative_intensity": null, "raman_active": true, "kinetic_energy": "F 100%"}, {"frequency_cm-1": 301, "symmetry": "Ag", "relative_intensity": null, "raman_active": true, "kinetic_energy": "F 100%"}, {"frequency_cm-1": 380, "symmetry": "Au", "relative_intensity": 8, "raman_active": false, "kinetic_energy": "Ti 38%, F 34%, Rh 29%"}, {"frequency_cm-1": 386, "symmetry": "Au", "relative_intensity": 10, "raman_active": false, "kinetic_energy": "F 40%, Ti 34%, Rh 26%"}, {"frequency_cm-1": 430, "symmetry": "Ag", "relative_intensity": null, "raman_active": true, "kinetic_energy": "F 100%", "motion": "stretches Ti–F"}, {"frequency_cm-1": 503, "symmetry": "Au", "relative_intensity": 100, "raman_active": false, "kinetic_energy": "F 77%, Ti 20%", "motion": "stretches Ti–F"}, {"frequency_cm-1": 504, "symmetry": "Au", "relative_intensity": 84, "raman_active": false, "kinetic_energy": "F 80%, Ti 16%", "motion": "stretches Ti–F"}, {"frequency_cm-1": 508, "symmetry": "Ag", "relative_intensity": null, "raman_active": true, "kinetic_energy": "F 100%", "motion": "stretches Ti–F"}, {"frequency_cm-1": 576, "symmetry": "Au", "relative_intensity": 90, "raman_active": false, "kinetic_energy": "F 55%, Ti 45%", "motion": "stretches Ti–F"}, {"frequency_cm-1": 611, "symmetry": "Ag", "relative_intensity": null, "raman_active": true, "kinetic_energy": "F 100%", "motion": "stretches Ti–F"}]}, "ground_state": {"method": "r²SCAN+U", "program": "dft", "energy_above_hull_meV_per_atom": 65, "magnetic_order": "antiferromagnetic"}, "notes_on_the_results": {"notes": ["The second strongest line, at 576 cm⁻¹, is 90% as strong as the strongest, so a small error could make them change places.", "The Born charges, as means over directions and each element's atoms, are 2.13 for Rh, 5.46 for Ti and −1.26 for F. A line's dipole needn't follow from the mean Born charges, since their principal values run from −2.75 to −0.45 for F.", "The remaining notes are on the crystal's structure and ground state.", "The crystal has moments on Rh, which has no U, and in our tests on such compounds the gap in r²SCAN+U was typically a third of HSE06's.", "The ground state leaves out spin–orbit coupling, which is strong on Rh, and can change or remove the moments, and with them the order and any gap."]}, "run_times": {"this_property": ["r²SCAN+U finite-difference Γ-point phonons with their ground state (16 atoms, 108 k-points, spin-polarised): 17 min on 16 vCPUs (Intel Xeon).", "r²SCAN+U single point with Berry-phase polarisation, 25 runs (16 atoms, 280 k-points, spin-polarised): 27 s to 3.9 min each on 16 vCPUs, summing to 34 min.", "HSE06 single point (16 atoms, 48 k-points, spin-polarised): 2.2 min on 16 vCPUs (Intel Xeon).", "HSE06 DFPT permittivity and Born charges with their ground state (16 atoms, 48 k-points, further k-points of its own for the field's response, spin-polarised): 18 min on 32 vCPUs (Intel Xeon).", "Together these used 23 vCPU-hours."]}}